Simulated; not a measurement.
{"formula": "TiSe2", "space_group": "P-3m1", "property": "the optical frequencies, with the atoms that move in each", "method": {"name": "lattice dynamics at Γ, starting from the crystal as relaxed in r²SCAN+D3", "program": "our DFT code", "run_in": "r²SCAN+D3", "as_run": ["Our DFT code calculated the vibrations at Γ by perturbation theory in r²SCAN+D3, for the relaxed crystal."], "in_general": "The harmonic frequencies at the zone centre of the primitive cell are calculated in the ground state's own method and magnetic order, for a metal or an insulator. They leave out the longitudinal shift, anharmonicity and the rest of the zone, so they can't show that a crystal is stable. Against 15 or more crystals' measurements, r²SCAN's and HSE06's highest frequency was typically 2 or 3% off, more if soft. Our DFT code gives the force constants, or VASP the forces on displaced atoms, from which our own scripts take them. The scripts impose the crystal's symmetry and the acoustic sum rule, and find the modes."}, "notes": ["Our DFT code calculated the vibrations at Γ by perturbation theory in r²SCAN+D3, for the relaxed crystal."], "values": {"lowest_optical_vibration_at_Γ_in_cm⁻¹": 134, "highest_vibration_at_Γ_without_the_longitudinal_shift_in_cm⁻¹": 305}, "structure": {"cell": {"a": 3.536, "c": 6.044}, "sites": [["Ti", "1a", 0, 0, 0], ["Se", "2d", "1/3", "2/3", 0.2515]], "relaxed_in": "r²SCAN+D3", "starting_structure": "a measured one from the Crystallography Open Database"}, "notes_on_the_results": {"notes": ["Optical vibrations at Γ in cm⁻¹, each with the element that has the largest share of its kinetic energy: 134 (×2, 77% Ti), 145 (×2, 100% Se), 205 (100% Se), 305 (77% Ti).", "Each element's frequency in cm⁻¹, if one of its atoms moved in every primitive cell, all in step, with the other atoms held, as a root mean square over sites and directions: Ti 181 and Se 138. That leaves out the forces between an atom and its own copies, the nearest 3.5 Å away, so an atom that moved alone could be far faster. The root mean square of all the frequencies at Γ, with the three acoustic ones as zero, is 154 cm⁻¹."]}, "run_times": {"this_calculation": ["Our DFT code, r²SCAN+D3 DFPT Γ-point phonons with their ground state (3 atoms, 3,600 k-points): 2.5 min on 16 vCPUs (Intel Xeon)."]}}